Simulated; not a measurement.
{"material": "amorphous SiO₂/largely crystalline HfO₂ with an oxide layer of 75% Ce and 25% Dy", "family": "dipole layers between amorphous silica and largely crystalline hafnia", "design": {"dopant": "Ce", "codopant": "Dy", "share": 25}, "added_cations_1e14_per_cm2": {"Ce": 5.44, "Dy": 1.81}, "method": "Learned potentials made this structure. NEP89 quenched the two films, and PET-MAD relaxed them, and then, with every mass set to 25 u, melted the middle of the stack at 5000 K, held it at 3200 K for 4.5 ps, cooled it to 1400 K in 9 ps and then to 100 K, and relaxed it. r²SCAN in our DFT code at 500 eV (PAW, Γ point, dipole correction) then relaxed it for up to 12 steps, towards 0.12 eV/Å. Atoms tagged 0 stayed where the potentials put them, and those tagged 2 moved as one body. The undoped stacks' and crystalline oxides' values were calculated beforehand in our DFT code, with the same PAW files. A threshold shift is the vacuum step of a blank, which is the same stack with a layer of HfO₂, less this stack's. The learned potential is poor for open 4f shells, so it melted Y in place of Dy, and only the DFT relaxation tells the two apart. There Dy is trivalent, with its 4f electrons held in the core, so their levels are left out of the gap.", "check_against_measurements": "This method missed its check: for six elements, differences between mean shifts were 0.32 V off, where 0.25 was allowed and predicting no change gives 0.44. That supports a large change's direction, and not its size. The other quantities are unchecked. No measured shift was compared for Ce. Measured with Dy alone, in other stacks: about −0.25 V from a 1 nm cap, of which an unknown share reached the interface (Van Elshocht et al., Journal of Vacuum Science and Technology B 27, 209, 2009).", "limits": "There is no silicon channel, gate metal or fixed charge, and the layer was put at the interface by hand. The potentials have no explicit long-range electrostatics. PET-MAD's energies favour large dipoles more than r²SCAN's do, so it probably exaggerates differences between layers. The slab's free faces can set its gap. The melt's height is fixed by an assumed volume for each oxide, which the added thickness mostly repeats.", "note": "This is one small glass. Its step scatters from glass to glass by 0.6 to 1.2 V, depending on the layer, so only the mean of many is a prediction. A state's shares are as our DFT code divides it among the atoms, and another division would give other shares.", "caution": "Some of these results are doubtful; see the notes after them.", "zero_of_the_shifts": "The blank only adds HfO₂ to HfO₂, which should shift nothing, yet its vacuum step lies 0.26 ± 0.05 V from that of the stack with no layer, for an unknown cause. So the zero of these shifts is unsure by about that much, and those from the blank were mostly more negative than the measured ones.", "threshold_shift_of_all_cells_V": {"mean": -0.391, "standard_error": 0.057, "cells": 126, "mean_from_the_stack_with_no_layer": -0.13}, "r2SCAN": {"vacuum_step_hafnia_less_silica_eV": -0.495, "slab_gap_eV": 1.205, "highest_filled_state_shares": {"Si": 0.0, "O": 0.95, "Hf": 0.05, "Ce": 0.0, "Dy": 0.0}, "lowest_empty_state_shares": {"Si": 0.0, "O": 0.03, "Hf": 0.0, "Ce": 0.97, "Dy": 0.0}, "threshold_shift_V": -0.126, "largest_force_left_eV_per_angstrom": 0.085, "dopants": {"Ce": {"effective_coordination_number": 4.71, "oxygen_bond_angstrom": 2.239, "share_of_its_oxygens_on_Si": 0.68, "share_of_its_oxygens_on_Hf": 0.18}, "Dy": {"effective_coordination_number": 5.22, "oxygen_bond_angstrom": 2.237, "share_of_its_oxygens_on_Si": 0.4, "share_of_its_oxygens_on_Hf": 0.5}}, "Si_O_Si_bridges": 39, "oxygens_on_one_Si": 18, "O_O_bonds": 0}, "structure_from_the_learned_potentials": {"cell_angstrom": [10.5, 10.5, 29.0], "elements": "Si O O Si Si O O O O Si O O O Si O Si O Si O O O O Si O Si Si Si Si O O Si O O O Si Si Si Si O O O O Si O O O Si O O O O O O O O Si O O O O O O O O O Si O Si O Si O Si O O O Hf O O Hf O Hf Hf Hf O O Hf Hf O Hf O O O Hf O Hf O O O O O Hf Hf O O Hf O Hf O O O O O O Hf Hf O O Hf O O O O O Hf O Hf O O O Hf O Hf O O O Hf Hf O O Hf O O O O O Ce Ce O O Ce O Dy O Ce O O O O O Dy Ce O O O O O Ce", "tags": "01111010111010101101110001110011001101001000010100111111110111100010000121221121212121122221121111212221221111211112212212112222221221121211212111111111111111111111111", "positions_angstrom": [[6.169, 8.598, 8.428], [0.619, 0.144, 11.556], [9.747, 3.214, 9.565], [9.71, 10.049, 11.034], [5.806, 5.161, 15.368], [3.147, 6.063, 6.669], [3.285, 5.229, 10.285], [7.966, 6.501, 5.925], [5.445, 7.957, 9.732], [7.474, 9.112, 13.113], [7.379, 5.074, 14.992], [3.481, 0.656, 8.088], [8.731, 9.766, 12.283], [1.668, 5.991, 7.359], [4.29, 3.576, 11.88], [1.436, 3.488, 6.06], [1.932, 4.474, 16.512], [1.085, 1.451, 12.462], [7.749, 8.847, 8.619], [0.666, 5.258, 10.703], [5.244, 1.161, 10.109], [2.581, 1.465, 13.088], [9.06, 3.06, 6.405], [9.16, 4.525, 7.05], [2.323, 1.757, 8.276], [1.096, 8.263, 15.152], [0.906, 5.25, 15.526], [2.0, 6.154, 10.39], [2.502, 4.258, 5.046], [5.231, 5.897, 5.269], [8.692, 7.773, 9.399], [10.043, 8.471, 15.43], [0.892, 1.212, 8.798], [1.892, 6.64, 8.838], [6.237, 7.377, 11.027], [10.481, 3.816, 10.939], [6.396, 6.218, 6.412], [2.747, 8.305, 12.731], [6.425, 4.864, 7.35], [9.197, 1.808, 7.439], [6.362, 8.684, 11.981], [5.918, 7.503, 7.268], [6.14, 3.351, 6.773], [2.119, 2.193, 6.724], [5.834, 2.175, 7.842], [3.011, 2.839, 9.327], [3.899, 4.96, 5.696], [3.778, 7.835, 13.864], [10.445, 3.09, 5.465], [4.702, 3.563, 6.024], [4.822, 1.66, 14.599], [1.06, 2.727, 11.428], [2.238, 7.27, 11.53], [3.442, 9.576, 11.974], [5.45, 6.18, 11.763], [3.996, 3.793, 10.23], [6.797, 4.067, 12.475], [9.084, 0.73, 9.986], [7.493, 2.953, 5.89], [4.82, 4.904, 14.056], [7.754, 6.983, 10.497], [9.834, 8.664, 10.156], [10.459, 1.614, 13.63], [9.209, 6.753, 8.256], [0.376, 6.528, 6.438], [5.028, 0.92, 8.507], [1.398, 8.722, 13.604], [9.854, 1.72, 8.921], [5.696, 10.062, 8.007], [9.309, 6.097, 6.808], [1.32, 4.409, 7.419], [5.349, 4.733, 12.519], [7.196, 10.031, 22.136], [3.637, 0.487, 18.32], [1.942, 2.295, 23.901], [5.446, 3.667, 22.426], [5.714, 6.655, 15.997], [6.93, 0.85, 18.152], [3.698, 6.25, 23.529], [3.681, 8.471, 18.259], [1.946, 3.665, 22.428], [5.405, 9.925, 18.606], [8.945, 8.917, 22.429], [0.188, 0.608, 18.017], [5.449, 5.105, 23.952], [7.122, 2.105, 19.79], [0.235, 7.25, 19.854], [7.194, 7.505, 21.944], [0.198, 6.252, 23.529], [0.193, 7.504, 21.944], [8.946, 7.546, 23.902], [5.437, 8.596, 20.265], [1.921, 9.817, 18.485], [5.448, 10.355, 23.952], [1.927, 4.634, 18.615], [5.416, 0.875, 20.126], [1.998, 6.11, 20.121], [8.96, 6.084, 20.158], [1.943, 7.545, 23.904], [0.099, 8.645, 18.393], [1.945, 8.916, 22.43], [7.198, 6.252, 23.528], [3.691, 7.504, 21.945], [7.224, 8.706, 18.341], [0.196, 1.002, 23.526], [0.196, 10.029, 22.138], [0.162, 1.996, 19.786], [3.609, 3.228, 18.35], [1.82, 0.803, 19.978], [5.387, 9.743, 16.549], [0.192, 2.253, 21.942], [3.642, 5.785, 18.246], [8.887, 0.907, 19.908], [9.049, 4.694, 18.666], [7.288, 7.286, 19.786], [8.946, 10.355, 23.952], [3.689, 2.253, 21.943], [5.249, 4.475, 18.45], [0.198, 4.781, 22.139], [1.947, 10.354, 23.953], [1.901, 3.353, 20.285], [5.443, 2.296, 23.898], [1.976, 8.645, 20.214], [3.756, 7.171, 19.802], [1.949, 5.104, 23.954], [3.696, 1.002, 23.527], [8.943, 2.296, 23.898], [3.696, 4.78, 22.139], [5.444, 7.546, 23.9], [8.946, 3.667, 22.426], [7.859, 7.797, 13.96], [7.197, 1.003, 23.525], [3.695, 10.029, 22.139], [8.928, 8.655, 20.299], [7.856, 6.23, 17.887], [5.445, 8.917, 22.428], [3.619, 1.886, 19.848], [7.191, 2.256, 21.942], [5.384, 3.389, 20.24], [8.92, 9.919, 18.545], [8.947, 5.105, 23.952], [0.131, 3.358, 18.329], [7.197, 4.782, 22.136], [1.768, 1.623, 15.916], [7.216, 3.639, 18.404], [10.324, 0.642, 15.695], [7.056, 2.731, 10.718], [1.6, 6.727, 15.373], [1.941, 9.203, 16.218], [8.181, 7.194, 15.97], [8.951, 3.395, 20.307], [4.09, 8.131, 15.984], [9.228, 3.847, 11.932], [9.058, 3.764, 14.137], [5.264, 4.048, 16.406], [9.801, 5.399, 15.843], [5.625, 6.092, 19.718], [5.533, 3.931, 9.765], [6.664, 10.176, 14.0], [6.662, 0.882, 15.84], [4.779, 0.577, 12.548], [8.583, 2.22, 15.426], [0.866, 4.274, 14.221], [6.773, 1.461, 12.164], [0.262, 5.868, 18.348], [8.587, 10.226, 16.499], [3.083, 2.829, 15.067]]}, "structure_after_r2SCAN": {"cell_angstrom": [10.5, 10.5, 29.0], "elements": "Si O O Si Si O O O O Si O O O Si O Si O Si O O O O Si O Si Si Si Si O O Si O O O Si Si Si Si O O O O Si O O O Si O O O O O O O O Si O O O O O O O O O Si O Si O Si O Si O O O Hf O O Hf O Hf Hf Hf O O Hf Hf O Hf O O O Hf O Hf O O O O O Hf Hf O O Hf O Hf O O O O O O Hf Hf O O Hf O O O O O Hf O Hf O O O Hf O Hf O O O Hf Hf O O Hf O O O O O Ce Ce O O Ce O Dy O Ce O O O O O Dy Ce O O O O O Ce", "tags": "01111010111010101101110001110011001101001000010100111111110111100010000121221121212121122221121111212221221111211112212212112222221221121211212111111111111111111111111", "positions_angstrom": [[6.169, 8.598, 8.428], [0.558, 0.126, 11.532], [9.722, 3.226, 9.516], [9.652, 10.028, 11.02], [5.659, 5.039, 15.305], [3.147, 6.063, 6.669], [3.215, 5.189, 10.358], [7.966, 6.501, 5.925], [5.403, 7.923, 9.685], [7.372, 9.065, 13.046], [7.238, 4.907, 14.985], [3.481, 0.656, 8.088], [8.669, 9.715, 12.269], [1.668, 5.991, 7.359], [4.287, 3.492, 11.834], [1.436, 3.488, 6.06], [1.704, 4.363, 16.32], [0.968, 1.457, 12.419], [7.749, 8.847, 8.619], [0.592, 5.28, 10.671], [5.223, 1.166, 10.105], [2.449, 1.453, 13.073], [9.06, 3.06, 6.405], [9.16, 4.525, 7.05], [2.323, 1.757, 8.276], [0.975, 8.167, 14.956], [0.801, 5.164, 15.233], [1.945, 6.15, 10.377], [2.502, 4.258, 5.046], [5.231, 5.897, 5.269], [8.674, 7.758, 9.395], [9.92, 8.353, 15.194], [0.892, 1.212, 8.798], [1.892, 6.64, 8.838], [6.19, 7.335, 10.971], [10.425, 3.834, 10.899], [6.396, 6.218, 6.412], [2.682, 8.392, 12.583], [6.425, 4.864, 7.35], [9.197, 1.808, 7.439], [6.293, 8.672, 11.884], [5.918, 7.503, 7.268], [6.14, 3.351, 6.773], [2.119, 2.193, 6.724], [5.834, 2.175, 7.842], [2.989, 2.845, 9.312], [3.899, 4.96, 5.696], [3.769, 7.961, 13.674], [10.445, 3.09, 5.465], [4.702, 3.563, 6.024], [4.691, 1.564, 14.51], [0.98, 2.718, 11.372], [2.173, 7.306, 11.46], [3.332, 9.671, 11.802], [5.417, 6.133, 11.708], [3.965, 3.792, 10.213], [6.758, 4.045, 12.474], [9.06, 0.729, 9.972], [7.493, 2.953, 5.89], [4.702, 4.886, 13.965], [7.716, 6.949, 10.461], [9.809, 8.644, 10.157], [10.279, 1.602, 13.525], [9.209, 6.753, 8.256], [0.376, 6.528, 6.438], [5.028, 0.92, 8.507], [1.33, 8.751, 13.472], [9.854, 1.72, 8.921], [5.696, 10.062, 8.007], [9.309, 6.097, 6.808], [1.32, 4.409, 7.419], [5.299, 4.693, 12.469], [6.907, 9.711, 21.955], [3.371, 0.209, 18.152], [1.653, 1.975, 23.72], [5.157, 3.347, 22.245], [5.549, 6.521, 15.934], [6.739, 0.543, 18.032], [3.409, 5.93, 23.348], [3.448, 8.202, 18.078], [1.657, 3.345, 22.248], [5.146, 9.652, 18.453], [8.656, 8.597, 22.248], [-0.097, 0.336, 17.845], [5.159, 4.785, 23.771], [6.858, 1.817, 19.643], [-0.059, 6.966, 19.666], [6.905, 7.185, 21.764], [-0.091, 5.932, 23.348], [-0.096, 7.184, 21.763], [8.656, 7.226, 23.721], [5.171, 8.298, 20.08], [1.665, 9.532, 18.311], [5.158, 10.035, 23.771], [1.63, 4.374, 18.441], [5.144, 0.59, 19.939], [1.695, 5.818, 19.933], [8.672, 5.782, 20.014], [1.654, 7.225, 23.723], [-0.195, 8.357, 18.18], [1.656, 8.596, 22.249], [6.908, 5.932, 23.347], [3.401, 7.184, 21.764], [6.967, 8.412, 18.133], [-0.093, 0.682, 23.346], [-0.093, 9.71, 21.957], [-0.105, 1.709, 19.615], [3.322, 2.941, 18.111], [1.542, 0.505, 19.793], [5.168, 9.59, 16.381], [-0.097, 1.934, 21.761], [3.366, 5.499, 18.112], [8.631, 0.614, 19.774], [8.761, 4.398, 18.537], [7.015, 6.999, 19.61], [8.657, 10.035, 23.771], [3.4, 1.934, 21.762], [4.966, 4.201, 18.318], [-0.092, 4.461, 21.958], [1.657, 10.034, 23.772], [1.628, 3.054, 20.085], [5.154, 1.977, 23.717], [1.701, 8.336, 20.009], [3.471, 6.893, 19.626], [1.66, 4.784, 23.773], [3.407, 0.683, 23.346], [8.654, 1.977, 23.717], [3.407, 4.46, 21.958], [5.154, 7.226, 23.719], [8.657, 3.348, 22.245], [7.662, 7.729, 13.894], [6.908, 0.683, 23.344], [3.406, 9.71, 21.958], [8.648, 8.361, 20.104], [7.643, 5.961, 17.718], [5.156, 8.598, 22.247], [3.335, 1.612, 19.657], [6.902, 1.936, 21.761], [5.073, 3.086, 20.058], [8.641, 9.655, 18.396], [8.658, 4.785, 23.771], [-0.159, 3.079, 18.143], [6.908, 4.462, 21.955], [1.51, 1.453, 15.813], [6.932, 3.35, 18.247], [10.095, 0.423, 15.568], [7.052, 2.759, 10.668], [1.534, 6.63, 15.083], [1.762, 9.046, 16.099], [8.048, 7.071, 15.889], [8.671, 3.087, 20.134], [3.925, 7.976, 15.82], [9.136, 3.859, 11.845], [8.896, 3.61, 14.036], [5.046, 3.889, 16.259], [9.698, 5.375, 15.48], [5.364, 5.805, 19.544], [5.49, 3.964, 9.723], [6.554, 10.159, 13.885], [6.481, 0.743, 15.777], [4.732, 0.584, 12.476], [8.431, 2.041, 15.355], [0.812, 4.143, 13.978], [6.794, 1.482, 12.099], [-0.05, 5.586, 18.162], [8.333, 9.945, 16.314], [2.888, 2.67, 15.057]]}, "notes_on_the_results": {"known_limit": "Where our DFT code holds a lanthanide's 4f shell in the core, it uses pslibrary's PAW files with an added f projector. That projector was set by agreement with VASP, so a repeat in VASP isn't wholly independent. "}, "run_times": ["melt and quench of 2 cells with the learned potential PET-MAD, 64 runs (167 atoms): 2,269 to 6,037 s each on 4 vCPUs (AMD EPYC, Intel Xeon).", "r²SCAN relaxation in our DFT code, 127 runs (167 atoms): 453 to 4,989 s each on 16 vCPUs (AMD EPYC, Intel Xeon).", "HSE06 single point in our DFT code, 4 runs (167 atoms): 740 to 1,771 s each on 16 vCPUs (Intel Xeon).", "r²SCAN relaxation in our DFT code, with no result as it passed its time limit: 21,604 s on 16 vCPUs (Intel Xeon)."]}